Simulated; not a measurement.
{"formula": "BaCrSe3", "space_group": "C222_1", "property": "plasma frequency and Fermi velocity", "method": {"name": "r²SCAN+rVV10", "program": "The DFT code and BoltzTraP2 26.3.1", "known_error": "In our tests on 28 metals, its plasma frequencies missed the measured ones by 13% in the median and were mostly too high, most of all in the magnets Fe and FeSn, at 1.7 and 2.6 times the measured."}, "notes": ["BoltzTraP2 interpolated the bands from 876 irreducible k-points. The sums over the Fermi surface are at 300 K, without spin–orbit coupling, averaged over magnetic domains. The plasma frequency is Drude's, unscreened. All electrons are taken to have one mean free path λ, which isn't calculated. Correlations that make electrons heavier are left out.", "These are the figures of the magnetic order that is given, and can change much with that order.", "The remaining notes are on the crystal's structure and ground state.", "Without a U, r²SCAN+rVV10 can turn an insulating sulfide or selenide with moments into a metal, as r²SCAN did GaV₄S₈ in our tests, though most such metals had no gap in HSE06 either.", "r²SCAN+rVV10 can give a metal moments that are too large, or that the real one lacks, and can choose the wrong order."], "structure": {"cell": {"a": 6.524, "b": 12.712, "c": 5.982}, "sites": [["Ba", "4b", 0, 0.1668, 0.25], ["Cr", "4a", 0.5119, 0, 0], ["Se", "4b", 0, 0.6592, 0.25], ["Se", "8c", 0.2589, 0.4129, 0.2549]], "relaxed_in": "r²SCAN+rVV10", "starting_structure": "a calculated one from the Alexandria database"}, "values": {"plasma_frequency_eV": 1.38, "rms_fermi_velocity_1e5_m_per_s": 1.86, "resistivity_times_mean_free_path_1e-16_ohm_m2": 53.2, "lowest_plasma_frequency_eV": 0.74, "highest_plasma_frequency_eV": 1.86, "resistivity_times_mean_free_path_along_best_axis_1e-16_ohm_m2": 33.0, "resistivity_times_mean_free_path_along_worst_axis_1e-16_ohm_m2": 177}, "ground_state": {"method": "r²SCAN+rVV10", "program": "dft", "energy_above_hull_meV_per_atom": 58, "magnetic_order": "antiferromagnetic"}, "notes_on_the_results": {"notes": ["The plasma frequency is 1.86 eV along a, 1.30 along c and 0.74 along b, with a root mean square of 1.38. On their own k-mesh, these sums have 0.52 states per eV and atom at the Fermi level.", "The resistivity times λ is 33.0 × 10⁻¹⁶ Ω m² along a, 49.0 along c and 177 along b, with a harmonic mean of 53.2."]}, "run_times": {"this_property": ["r²SCAN+rVV10 single point with band energies, 8 runs (20 atoms, 224 k-points, spin-polarised): from 1.7 min (bands at 48 k-points) to 6.0 min (bands at 320 k-points) on 16 vCPUs, summing to 38 min.", "BoltzTraP2, band interpolation and Boltzmann transport, 4 runs (20 atoms, 16 bands): from 4 s (48 irreducible k-points) to 5 s (876 irreducible k-points) on 4 vCPUs (Intel Xeon), summing to 17 s.", "Together these used 10 vCPU-hours."]}}